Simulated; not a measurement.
{"formula": "Y2IrAgGa4", "space_group": "Amm2", "property": "electric field gradients and quadrupole couplings", "method": {"name": "r²SCAN", "program": "dft", "known_error": "These runs use's own PAW data, which differ from the ground state's."}, "notes": ["The gradients are for atoms at rest. Vzz is the tensor's principal value of largest size. A coupling is the size of eQVzz/h, for the isotope's tabulated quadrupole moment Q (Stone, IAEA, INDC(NDS)-0833, 2021). A site's number counts its element's sites in the structure's order.", "Spin–orbit coupling is left out, which can move the gradients at and beside Ir. In our tests it moved some heavy elements' by next to nothing, and Bi's in Bi₂Se₃ by over half.", "At Y1, Y2, Ag, Ga1 and Ga2, a coarser mesh of k-points may change the gradient by up to a quarter, or by 0.04 × 10²¹ V/m² where it is small."], "caution": "Some of these results are doubtful; see the notes after them.", "structure": {"cell": {"a": 6.626, "b": 4.389, "c": 10.216}, "sites": [["Y", "2a", 0, 0, 0], ["Y", "2b", 0.5, 0, 0.1731], ["Ir", "2a", 0, 0, 0.2877], ["Ag", "2b", 0.5, 0, 0.8829], ["Ga", "4c", 0.1915, 0, 0.7134], ["Ga", "4c", 0.3, 0, 0.4568]], "relaxed_in": "r²SCAN", "starting_structure": "a calculated one from the Open Quantum Materials Database"}, "values": {"sites": {"Y1": {"Vzz_1e21_V_per_m2": -7.31, "asymmetry": 0.9}, "Y2": {"Vzz_1e21_V_per_m2": 0.44, "asymmetry": 0.77}, "Ir": {"Vzz_1e21_V_per_m2": 12.2, "asymmetry": 0.57, "Vzz_axis": "along a", "isotope": "191Ir", "quadrupole_coupling_size_MHz": 240, "highest_NQR_line_MHz": 126}, "Ag": {"Vzz_1e21_V_per_m2": 5.15, "asymmetry": 0.23}, "Ga1": {"Vzz_1e21_V_per_m2": 7.28, "asymmetry": 0.44, "isotope": "69Ga", "quadrupole_coupling_size_MHz": 30.1, "highest_NQR_line_MHz": 15.5}, "Ga2": {"Vzz_1e21_V_per_m2": -3.34, "asymmetry": 0.56, "isotope": "69Ga", "quadrupole_coupling_size_MHz": 13.8, "highest_NQR_line_MHz": 7.26}}}, "ground_state": {"method": "r²SCAN", "program": "dft", "energy_above_hull_meV_per_atom": 42, "magnetic_order": "none"}, "notes_on_the_results": {"notes": ["By Löwdin's projections in the DFT code, Ir's d orbitals hold 8.08 electrons, and dxy + dx²−y² − (dxz + dyz)/2 − dz² is +0.10, with z along the axis of Vzz. These counts move charge from anions to cations, so they compare only between sites with like neighbours, and to about 0.03 electron. A positive imbalance makes Vzz more positive, but uneven p orbitals, which aren't counted, often outweigh it.", "The gradient at Ir is less sure than the known error says.", "Where the asymmetry is near 1, Vzz's sign and axis say little."]}, "run_times": {"this_property": ["r²SCAN single point with electric field gradients (8 atoms, 2,560 k-points): 4.0 min on 4 vCPUs (Intel Xeon).", "r²SCAN single point with electric field gradients on a coarser k-mesh as a check (8 atoms, 1,350 k-points): 66 s on 4 vCPUs (Intel Xeon).", "r²SCAN single point (8 atoms, 600 k-points): 35 s on 4 vCPUs (AMD EPYC).", "Together these used 23 vCPU-minutes."]}}